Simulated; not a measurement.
{"formula": "K3VO3Se", "space_group": "P2_1/m", "property": "Bader charges", "method": {"name": "r²SCAN, with Bader's analysis of the density", "program": "our DFT code", "known_error": "In our tests on over 100 crystals, our DFT code's and VASP's mean charges of an element differed by 0.01 e in the median, and by about 0.3 e at most, in perchlorates, where our DFT code's match a calculation with all the electrons."}, "notes": ["A Bader charge is not an oxidation state: in a salt it's usually smaller, and in an alloy it also counts how the atoms share the space.", "Our own script averages the atoms' charges, and gives any maximum of the density on a bond between two like atoms of a non-metal or metalloid to those atoms.", "The remaining notes are on the crystal's structure and ground state.", "In a chromate or an alkali metal's vanadate, the gap in r²SCAN can be too wide, as four were by 15 to 23% in our tests."], "structure": {"cell": {"a": 6.875, "b": 5.905, "c": 8.976, "beta": 105}, "sites": [["K", "2e", 0.1852, 0.25, 0.0313], ["K", "2e", 0.2792, 0.25, 0.4813], ["K", "2e", 0.7385, 0.25, 0.2315], ["V", "2e", 0.8056, 0.25, 0.7104], ["O", "2e", 0.6964, 0.25, 0.5187], ["O", "4f", 0.0531, 0.5163, 0.2359], ["Se", "2e", 0.549, 0.25, 0.844]], "relaxed_in": "r²SCAN", "starting_structure": "a calculated one from the Open Quantum Materials Database"}, "values": {"mean_charges_e": {"K": 0.84, "V": 2.06, "O": -1.13, "Se": -1.2}, "mean_basin_volumes_Å3": {"K": 21.4, "V": 8.4, "O": 19.5, "Se": 43.8}}, "ground_state": {"method": "r²SCAN", "program": "our DFT code", "energy_above_hull_meV_per_atom": 0, "magnetic_order": "none"}, "run_times": {"this_property": ["Our DFT code, r²SCAN single point with Bader charges (16 atoms, 120 k-points): 13 s on 16 vCPUs (Intel Xeon)."]}}